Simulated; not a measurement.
{"formula": "Y3Sc2Ge3", "space_group": "P6_3/mcm", "property": "magnetic ordering temperature, exchange couplings and magnons", "method": {"name": "r²SCAN linear response, with a classical Monte Carlo", "program": "The DFT code and UppASD 6.0.2"}, "notes": ["The spins are turned slightly, with all the electrons free to relax, and the energy is mapped on E = −Σ J e·e over pairs of unit vectors, so a positive J favours parallel spins.", "The model leaves out anisotropy, which can hold a collinear order against a small gain.", "The Curie–Weiss temperature is much rougher than an ordering temperature, and can have the wrong sign where couplings compete.", "A coupling's neighbours are the number of such pairs that an atom of its first site has, on average."], "caution": "Some of these results are doubtful; see the notes after them.", "values": {"curie_temperature_K": null, "mean_field_temperature_K": null, "curie_weiss_temperature_K": 59, "model_keeps_the_order": false, "magnon_bandwidth_meV": null, "mean_spins_with_what_they_induce_μB": {"Sc": 0.36}, "chief_couplings": [{"pair": "Sc–Sc", "distance_Å": 3.06, "neighbours": 2, "J_meV": 3.57}, {"pair": "Sc–Sc", "distance_Å": 4.81, "neighbours": 3, "J_meV": 3.57}, {"pair": "Sc–Sc", "distance_Å": 5.7, "neighbours": 6, "J_meV": 0.11}, {"pair": "Sc–Sc", "distance_Å": 6.12, "neighbours": 2, "J_meV": -0.43}, {"pair": "Sc–Sc", "distance_Å": 7.78, "neighbours": 6, "J_meV": -0.54}, {"pair": "Sc–Sc", "distance_Å": 8.33, "neighbours": 6, "J_meV": 0.44}, {"pair": "Sc–Sc", "distance_Å": 9.18, "neighbours": 2, "J_meV": 0.38}]}, "structure": {"cell": {"a": 8.33, "c": 6.119}, "sites": [["Y", "6g", 0.2465, 0, 0.25], ["Sc", "4d", "1/3", "2/3", 0], ["Ge", "6g", 0.603, 0, 0.25]], "relaxed_in": "r²SCAN", "starting_structure": "a calculated one, made by putting other elements into a structure from the Materials Project or the Crystallography Open Database and relaxing it with the learned potential PET-OMat"}, "ground_state": {"method": "r²SCAN", "program": "dft", "energy_above_hull_meV_per_atom": 2, "magnetic_order": "ferromagnetic", "kind_of_order_is_decided_in_this_method": false}, "notes_on_the_results": {"notes": ["No d or f shell in it has a moment of over 0.25 μB, so the model takes the atoms with the largest moments for its spins. Such moments needn't act as rigid spins, so its temperatures may be far off.", "In this calculation it is a metal.", "All of one atom's couplings add up to: Sc +15.2 meV. The model fades them out between 12 and 24 Å, and each sum is of the faded ones, though the chief couplings are given whole.", "Cooled in UppASD, the model ends in another collinear order, 1.3 meV per spin below this order. That gain is 14.3% of the cooled state's energy. In that state the Sc–Sc pairs at 3.06 Å that are parallel in this order have a mean cosine of 0.00, and the Sc–Sc pairs at 7.78 Å that are parallel in this order have a mean cosine of −1.00.", "In a classical Monte Carlo (UppASD) the cooled state orders at 43 K, against 69 K in mean field. Since that state isn't the collinear order that was calculated, neither of its temperatures is given as a value. Couplings from small turns may not hold so far from the calculated order, so they suggest only that turning some spins would lower it. Moments this small change their size as they turn, which the model leaves out, so the temperatures may be wrong by a factor of two or more.", "The response is on a k-mesh of 288 points, with a smearing of 0.1 eV.", "A metal's distant couplings converge slowly. In our test on 142 metals of up to 16 atoms, by the force theorem, a k-mesh 1.5 times as fine, with the couplings faded out by 36 Å, changed the mean-field temperature by a median 1%. It changed those stiffnesses and magnon speeds that we would give as values by a median 3%, and one in ten by over 14%, and it reversed the order's stability against small turns in 9 of the metals.", "The remaining notes are on the crystal's structure and ground state.", "The magnetic order is undecided, since the lowest states are too close to rank with confidence. DFT often gives a metal weak moments that the real one lacks, so this one's may not be real."]}, "run_times": {"this_property": ["r²SCAN single point (16 atoms, 80 k-points, spin-polarised, light settings): 24 s on 4 vCPUs (AMD EPYC).", "r²SCAN single point with exchange couplings (16 atoms, 288 k-points, spin-polarised): 9.4 min on 16 vCPUs (Intel Xeon).", "UppASD, classical Heisenberg Monte Carlo temperature scan with the model's ground state (4 spins and 1,270 couplings per cell, supercells of some thousands of spins): 5.7 min on 2 vCPUs (AMD EPYC).", "Together these used 2.7 vCPU-hours."]}}